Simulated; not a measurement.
{"series": "A free film of a compound in the phase body-centred tetragonal (P4₂/mnm) with (100) faces, 5 layers of cations thick, at its crystal's own lattice, bare", "what_changes": "the compound", "about": "These values are gathered from the members' own records, and the series may have further members that aren't given here. A pair of members is compared in the methods that have both. The methods disagree on it if two put it in opposite orders, each by more than any stated margin, and it's otherwise too close to tell if one is within that margin. Signs are counted likewise. A percentage is null where the mean size is within the margin. Agreement between methods doesn't show that they're right.", "quantities": [{"quantity": "the mean surface energy of its two faces, in J/m²", "methods_and_checks": ["Single points, in VASP unless another code is named, on r²SCAN+rVV10 structures that the learned potential PET-MAD searched, at 0 K with static nuclei. One-shot HSE06 is HSE06's energy and levels on r²SCAN+rVV10's orbitals, without self-consistency. r²SCAN+rVV10's bare surface energies, as means over Wulff shapes, against 17 measured on oxides, nearly all by calorimetry on powders: 28% off on average (our mark is 25%), and 7 are too large in size; the changes between them are 79% off (mark 50%), and 37 of 49 go the right way. This missed our marks. The measurements disagree too: monoclinic ZrO2 has 3.45 J/m² by its heat of solution (Radha et al., 2009), and 1.93 by that of adsorbing water (Drazin and Castro, 2015). r²SCAN+rVV10's shifts of the outer atoms, against 18 from diffraction on TiO2, Al2O3, MgO and ZnO: 64% off on average (our mark is 40%), and 12 are too large in size; 16 of 18 have the right sign. This missed our marks. A search with twice the effort, from another seed, found a lower form, by over 0.02 J/m², in 0 of 40 bare films that keep their phase. The largest gain was 0.00 J/m², or 0% of their mean surface energy. The records give the forms so found, but a film with no such start may have missed as much."], "members": [{"member": "AlN", "r²SCAN+rVV10": 1.935, "r²SCAN": 1.759, "PBEsol": 1.694, "LDA": 1.779, "one-shot HSE06": 1.668, "HSE06": 1.664}, {"member": "GaN", "r²SCAN+rVV10": 1.489, "r²SCAN": 1.294, "PBEsol": 1.21, "LDA": 1.328, "one-shot HSE06": 1.2}, {"member": "ZnO", "r²SCAN+rVV10": 0.923, "r²SCAN": 0.768, "PBEsol": 0.674, "LDA": 0.782, "one-shot HSE06": 0.668}], "agreement": {"margin": 0.02, "all methods": {"on_each_member's_sign": {"agree": 3, "disagree": 0}, "on_each_pair's_order": {"agree": 3, "disagree": 0}}, "r²SCAN against r²SCAN+rVV10": {"on_each_member's_sign": {"agree": 3, "disagree": 0}, "on_each_pair's_order": {"agree": 3, "disagree": 0}, "mean_difference": -0.175, "mean_absolute_difference_as_percent_of_the_mean_size": 12.1, "mean_absolute_difference_in_changes_between_members_as_percent_of_their_mean_size": 4.0}, "PBEsol against r²SCAN+rVV10": {"on_each_member's_sign": {"agree": 3, "disagree": 0}, "on_each_pair's_order": {"agree": 3, "disagree": 0}, "mean_difference": -0.256, "mean_absolute_difference_as_percent_of_the_mean_size": 17.7, "mean_absolute_difference_in_changes_between_members_as_percent_of_their_mean_size": 3.8}, "LDA against r²SCAN+rVV10": {"on_each_member's_sign": {"agree": 3, "disagree": 0}, "on_each_pair's_order": {"agree": 3, "disagree": 0}, "mean_difference": -0.153, "mean_absolute_difference_as_percent_of_the_mean_size": 10.5, "mean_absolute_difference_in_changes_between_members_as_percent_of_their_mean_size": 2.0}, "one-shot HSE06 against r²SCAN+rVV10": {"on_each_member's_sign": {"agree": 3, "disagree": 0}, "on_each_pair's_order": {"agree": 3, "disagree": 0}, "mean_difference": -0.27, "mean_absolute_difference_as_percent_of_the_mean_size": 18.7, "mean_absolute_difference_in_changes_between_members_as_percent_of_their_mean_size": 3.4}}}, {"quantity": "the film's energy over the compound's usual crystal, in meV per cation", "methods_and_checks": ["Single points, in VASP unless another code is named, on r²SCAN+rVV10 structures that the learned potential PET-MAD searched, at 0 K with static nuclei. One-shot HSE06 is HSE06's energy and levels on r²SCAN+rVV10's orbitals, without self-consistency. r²SCAN+rVV10's bare surface energies, as means over Wulff shapes, against 17 measured on oxides, nearly all by calorimetry on powders: 28% off on average (our mark is 25%), and 7 are too large in size; the changes between them are 79% off (mark 50%), and 37 of 49 go the right way. This missed our marks. The measurements disagree too: monoclinic ZrO2 has 3.45 J/m² by its heat of solution (Radha et al., 2009), and 1.93 by that of adsorbing water (Drazin and Castro, 2015). r²SCAN+rVV10's shifts of the outer atoms, against 18 from diffraction on TiO2, Al2O3, MgO and ZnO: 64% off on average (our mark is 40%), and 12 are too large in size; 16 of 18 have the right sign. This missed our marks. A search with twice the effort, from another seed, found a lower form, by over 0.02 J/m², in 0 of 40 bare films that keep their phase. The largest gain was 0.00 J/m², or 0% of their mean surface energy. The records give the forms so found, but a film with no such start may have missed as much."], "members": [{"member": "AlN", "r²SCAN+rVV10": 466.1, "r²SCAN": 422.2, "PBEsol": 422.2, "LDA": 443.9, "one-shot HSE06": 406.7, "HSE06": 406.0}, {"member": "GaN", "r²SCAN+rVV10": 449.9, "r²SCAN": 394.4, "PBEsol": 377.5, "LDA": 413.9, "one-shot HSE06": 365.2}, {"member": "ZnO", "r²SCAN+rVV10": 282.5, "r²SCAN": 236.9, "PBEsol": 212.3, "LDA": 247.4, "one-shot HSE06": 199.8}], "agreement": {"margin": 3.0, "all methods": {"on_each_member's_sign": {"agree": 3, "disagree": 0}, "on_each_pair's_order": {"agree": 3, "disagree": 0}}, "r²SCAN against r²SCAN+rVV10": {"on_each_member's_sign": {"agree": 3, "disagree": 0}, "on_each_pair's_order": {"agree": 3, "disagree": 0}, "mean_difference": -48.3, "mean_absolute_difference_as_percent_of_the_mean_size": 12.1, "mean_absolute_difference_in_changes_between_members_as_percent_of_their_mean_size": 6.3}, "PBEsol against r²SCAN+rVV10": {"on_each_member's_sign": {"agree": 3, "disagree": 0}, "on_each_pair's_order": {"agree": 3, "disagree": 0}, "mean_difference": -62.2, "mean_absolute_difference_as_percent_of_the_mean_size": 15.6, "mean_absolute_difference_in_changes_between_members_as_percent_of_their_mean_size": 15.5}, "LDA against r²SCAN+rVV10": {"on_each_member's_sign": {"agree": 3, "disagree": 0}, "on_each_pair's_order": {"agree": 3, "disagree": 0}, "mean_difference": -31.1, "mean_absolute_difference_as_percent_of_the_mean_size": 7.8, "mean_absolute_difference_in_changes_between_members_as_percent_of_their_mean_size": 7.5}, "one-shot HSE06 against r²SCAN+rVV10": {"on_each_member's_sign": {"agree": 3, "disagree": 0}, "on_each_pair's_order": {"agree": 3, "disagree": 0}, "mean_difference": -75.6, "mean_absolute_difference_as_percent_of_the_mean_size": 18.9, "mean_absolute_difference_in_changes_between_members_as_percent_of_their_mean_size": 13.8}}}, {"quantity": "the film's gap, in eV", "methods_and_checks": ["Single points, in VASP unless another code is named, on r²SCAN+rVV10 structures that the learned potential PET-MAD searched, at 0 K with static nuclei. One-shot HSE06 is HSE06's energy and levels on r²SCAN+rVV10's orbitals, without self-consistency. The crystals' ionisation energies in HSE06, one-shot or self-consistent, against 9 from photoemission on oxides and GaN: 7% off on average (our mark is 10%), and 3 are too large in size; the changes between them are 71% off (mark 50%), and 24 of 27 go the right way. This missed our marks. A search with twice the effort, from another seed, found a lower form, by over 0.02 J/m², in 0 of 40 bare films that keep their phase. The largest gain was 0.00 J/m², or 0% of their mean surface energy. The records give the forms so found, but a film with no such start may have missed as much. One-shot gaps are wider than self-consistent ones by 10% in TiO2, 32% in CeO2, and within 5% of them in our other compounds that had both."], "members": [{"member": "AlN", "r²SCAN+rVV10": 3.7, "one-shot HSE06": 4.41, "HSE06": 4.41}, {"member": "GaN", "r²SCAN+rVV10": 2.24, "one-shot HSE06": 3.1}, {"member": "ZnO", "r²SCAN+rVV10": 1.28, "one-shot HSE06": 2.67}], "agreement": {"margin": 0.05, "all methods": {"on_each_member's_sign": {"agree": 3, "disagree": 0}, "on_each_pair's_order": {"agree": 3, "disagree": 0}}, "one-shot HSE06 against r²SCAN+rVV10": {"on_each_member's_sign": {"agree": 3, "disagree": 0}, "on_each_pair's_order": {"agree": 3, "disagree": 0}, "mean_difference": 0.987, "mean_absolute_difference_as_percent_of_the_mean_size": 41.0, "mean_absolute_difference_in_changes_between_members_as_percent_of_their_mean_size": 28.1}}}, {"quantity": "the crystal's ionisation energy through the film's faces, as their mean, in eV", "methods_and_checks": ["Single points, in VASP unless another code is named, on r²SCAN+rVV10 structures that the learned potential PET-MAD searched, at 0 K with static nuclei. One-shot HSE06 is HSE06's energy and levels on r²SCAN+rVV10's orbitals, without self-consistency. The crystals' ionisation energies in HSE06, one-shot or self-consistent, against 9 from photoemission on oxides and GaN: 7% off on average (our mark is 10%), and 3 are too large in size; the changes between them are 71% off (mark 50%), and 24 of 27 go the right way. This missed our marks. A search with twice the effort, from another seed, found a lower form, by over 0.02 J/m², in 0 of 40 bare films that keep their phase. The largest gain was 0.00 J/m², or 0% of their mean surface energy. The records give the forms so found, but a film with no such start may have missed as much. One-shot gaps are wider than self-consistent ones by 10% in TiO2, 32% in CeO2, and within 5% of them in our other compounds that had both."], "members": [{"member": "AlN", "r²SCAN+rVV10": 6.22, "one-shot HSE06": 6.79, "HSE06": 6.68}, {"member": "GaN", "r²SCAN+rVV10": 5.93, "one-shot HSE06": 6.47}, {"member": "ZnO", "r²SCAN+rVV10": 6.06, "one-shot HSE06": 7.15}], "agreement": {"margin": 0.05, "all methods": {"on_each_member's_sign": {"agree": 3, "disagree": 0}, "on_each_pair's_order": {"agree": 2, "disagree": 1}}, "one-shot HSE06 against r²SCAN+rVV10": {"on_each_member's_sign": {"agree": 3, "disagree": 0}, "on_each_pair's_order": {"agree": 2, "disagree": 1}, "mean_difference": 0.733, "mean_absolute_difference_as_percent_of_the_mean_size": 12.1, "mean_absolute_difference_in_changes_between_members_as_percent_of_their_mean_size": 189.7}}}, {"quantity": "the mean surface stress, in N/m", "methods_and_checks": ["Single points, in VASP unless another code is named, on r²SCAN+rVV10 structures that the learned potential PET-MAD searched, at 0 K with static nuclei. One-shot HSE06 is HSE06's energy and levels on r²SCAN+rVV10's orbitals, without self-consistency. It hasn't been checked against measurements. A search with twice the effort, from another seed, found a lower form, by over 0.02 J/m², in 0 of 40 bare films that keep their phase. The largest gain was 0.00 J/m², or 0% of their mean surface energy. The records give the forms so found, but a film with no such start may have missed as much."], "members": [{"member": "AlN", "r²SCAN+rVV10": -2.77}, {"member": "GaN", "r²SCAN+rVV10": -1.32}, {"member": "ZnO", "r²SCAN+rVV10": -1.14}]}]}